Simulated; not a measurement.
{"formula": "RbFeMo2O8", "space_group": "P-3", "property": "electric field gradients and quadrupole couplings", "method": {"name": "r²SCAN+U (U = 2.5 eV on Fe and 2.7 eV on Mo)", "program": "dft", "known_error": "In our tests on 74 crystals, none a known magnet or with a U, 83 quadrupole couplings lay typically 10% from the measured ones, but small ones can be far off, and in four salts with nearly degenerate d orbitals Fe's Mössbauer splittings were mostly 1.6 to 3 times too large."}, "notes": ["The gradients are for atoms at rest. Vzz is the tensor's principal value of largest size. A coupling is the size of eQVzz/h, for the isotope's tabulated quadrupole moment Q (Stone, IAEA, INDC(NDS)-0833, 2021). A site's number counts its element's sites in the structure's order.", "The gradients are those of the magnetic state, whose order, uneven filling of the orbitals or slight distortion can give a site a gradient or an asymmetry that the structure's symmetry forbids. Where it makes a site's atoms differ, the largest is given. An NQR line leaves out the hyperfine field of that order, which would split it.", "The remaining notes are on the crystal's structure and ground state.", "In our tests on oxides, the gap in r²SCAN with a U missed measured ones by 0.5 eV on average, and was about as often too wide as too narrow.", "r²SCAN+U can choose the wrong magnetic order, or give one to a crystal that really has none."], "values": {"sites": {"Rb": {"Vzz_1e21_V_per_m2": -3.08, "asymmetry": 0.0, "Vzz_axis": "along c", "isotope": "87Rb", "quadrupole_coupling_size_MHz": 9.94, "highest_NQR_line_MHz": 4.97}, "Fe": {"Vzz_1e21_V_per_m2": -0.55, "asymmetry": 0.01}, "Mo": {"Vzz_1e21_V_per_m2": 2.37, "asymmetry": 0.01, "isotope": "95Mo", "quadrupole_coupling_size_MHz": 1.26, "highest_NQR_line_MHz": 0.378}, "O1": {"Vzz_1e21_V_per_m2": 0.98, "asymmetry": 0.01, "isotope": "17O", "quadrupole_coupling_size_MHz": 0.609, "highest_NQR_line_MHz": 0.183}, "O2": {"Vzz_1e21_V_per_m2": 4.23, "asymmetry": 0.33, "isotope": "17O", "quadrupole_coupling_size_MHz": 2.62, "highest_NQR_line_MHz": 0.769}}}, "structure": {"cell": {"a": 5.603, "c": 7.579}, "sites": [["Rb", "1a", 0, 0, 0], ["Fe", "1b", 0, 0, 0.5], ["Mo", "2d", "1/3", "2/3", 0.2726], ["O", "2d", "1/3", "2/3", 0.0454], ["O", "6g", 0.1014, 0.3242, 0.3443]], "relaxed_in": "r²SCAN+U (U = 2.5 eV on Fe and 2.7 eV on Mo)", "starting_structure": "a calculated one from the Materials Project"}, "ground_state": {"method": "r²SCAN+U", "program": "dft", "energy_above_hull_meV_per_atom": 0, "magnetic_order": "antiferromagnetic"}, "run_times": {"this_property": ["r²SCAN+U single point with electric field gradients (24 atoms, 96 k-points, spin-polarised): 61 s on 16 vCPUs (AMD EPYC)."]}}